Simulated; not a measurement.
{"formula": "BaSi", "space_group": "Cmcm", "property": "vacancy", "of": {"defect": "Si vacancy", "charge": 0}, "method": {"name": "r²SCAN supercell, relaxed in a fixed cell", "program": "dft", "known_error": "In 25 pure metals the vacancy's energy was 0.3 eV from the measured one on average and up to 1.1 eV off; no alloy or metallic compound was checked, and of magnetic compounds only two oxides, whose O vacancies were 0.3 and 0.9 eV too high."}, "notes": ["It is in a supercell of 48 atoms that repeats every 12.1 Å.", "Its cell was run without spin, so no moment was looked for.", "In the compound the chemical potential of Si is at most its element's, and wherever it is lower, the vacancy costs less by as much."], "caution": "The crystal's structure or ground state is in some doubt; see the notes after the results.", "values": {"formation_energy_with_its_atom_put_in_its_element_eV": 1.64, "the_same_with_no_atom_moved_eV": 1.89, "element_as": "Si (space group Fd-3m)", "change_of_net_moment_muB": null}, "structure": {"cell": {"a": 5.063, "b": 12.053, "c": 4.146}, "sites": [["Ba", "4c", 0, 0.1392, 0.25], ["Si", "4c", 0, 0.4425, 0.25]], "relaxed_in": "r²SCAN", "starting_structure": "a measured one from the Crystallography Open Database"}, "ground_state": {"method": "r²SCAN", "program": "dft", "energy_above_hull_meV_per_atom": 0, "magnetic_order": "none"}, "notes_on_the_results": {"notes": ["Relaxing moves the nearest atoms: 2 Si by 0.11 Å outwards.", "A learned potential (PET-OMat) gave DFT its first guess, and found no other low minimum by pushing the atoms around this vacancy.", "The remaining notes are on the crystal's structure and ground state.", "Learned potentials relaxed some other structures of this formula and put them higher, and DFT didn't calculate them, so one may still be lower."]}, "run_times": {"this_property": ["The learned potential PET-OMat, relaxations of a supercell with a vacancy (47 atoms, 1 defect position): 29 s on 16 vCPUs (AMD EPYC).", "r²SCAN relaxation in a fixed cell, 2 runs (16 k-points, 5 steps): 25 s (47 atoms) and 25 s (48 atoms) on 16 vCPUs (AMD EPYC).", "r²SCAN single point, 2 runs (4 atoms): 5 s (192 k-points) and 13 s (1,152 k-points) on 4 vCPUs (AMD EPYC).", "r²SCAN single point, 2 runs (47 atoms): 15 s (16 k-points) and 57 s (96 k-points) on 16 vCPUs (AMD EPYC).", "Together these used 41 vCPU-minutes.", "Its runs, timed or not, include those on the perfect crystal, but not any shared ones behind its element's energy."]}}